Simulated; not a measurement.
{"title": "Selective deposition: the packing of a layer of phenol on amorphous SiO₂ with 4.1 OH per nm²", "series": [{"series": "Selective deposition: a layer of phenol on each surface", "what_changes": "the surface"}, {"series": "Selective deposition: a layer of each inhibitor on amorphous SiO₂ with 4.1 OH per nm²", "what_changes": "the inhibitor"}], "layer": "a layer of C₆H₅O from phenol, held by O–Si bonds, in place of some of the face's OH", "equation": "phenol + OH* → C₆H₅O* + H₂O", "notation": "A star marks what is bound to the surface.", "method": {"slab": "The slab was cut from a glass that the learned potential PET-MAD-S 1.6 quenched from the melt, and that r²SCAN+rVV10 relaxed to zero stress. Its lower part is held, and the cut bonds there are capped with H or OH. That potential chose which silanols to condense, and annealed the top, and r²SCAN+rVV10 then chose among several forms. For this record DFT relaxed all but the 34 held atoms of the slab's 101 (Si₂₉H₁₂O₆₀), in a periodic cell of 12.05 by 12.04 Å at 91° (1.45 nm²) that is 30 Å high.", "dft": "Plane-wave PAW DFT in our DFT code, with a cutoff of 540 eV (around which the plane waves fade out), the Γ point alone, Gaussian smearing of 0.01 eV and a dipole correction. Each gas is one molecule in a box, at the same cutoff. Structures were converged on r²SCAN+rVV10's own forces, nearly always to 0.04 eV/Å, and to 0.1 unless a doubt says otherwise, by our optimiser, in which a learned potential only chooses the next point. Each energy is then a single point with a search for lower electronic states, magnetic ones included. The values in HSE06-D3(BJ), optB88-vdW, rev-vdW-DF2 and ωB97M-V are such single points on r²SCAN+rVV10's structures, and not those methods' own minima or saddles. VASP 6.6.1 repeated r²SCAN+rVV10's single points, with its own PAW datasets and a cutoff of 600 eV.", "form": "Its form is the product of a first reaction on the clean face: condensation of its O–H with the face's O–H group. Our rule on r²SCAN+rVV10's rates picked it as the likeliest to last, of the forms that were calculated.", "search": "Molecules were added one at a time, from 477 starts in all, which the potential PET-MAD (PET-MAD-S 1.6, learned from r²SCAN without spin), with D3(BJ) added, relaxed and ranked. In that search each took the lowest site that was left, and the earlier ones kept theirs, though DFT may have preferred other sites at each coverage. The best were also annealed from 450 K with a second learned potential. At each listed coverage DFT took a few steps from the best few of each search, and relaxed the lowest. A lower packing may exist."}, "known_errors": ["This method's transition states missed our check against measurements: r²SCAN+rVV10 put 18 of 19, mostly of small molecules on silicon and metals, lower against the gas than experiments do, and was off by 0.38 eV on average (76% of their mean size, or 3.7 decades in a rate at 250 °C), and rev-vdW-DF2 by 0.30 eV (59%). A second check judged r²SCAN+rVV10's mean errors by pass marks that we fixed beforehand. Its measurements are mostly of small molecules, and its desorptions mostly of weakly bound ones, near 200 K. The 55 free-energy barriers to desorption from metals were 22% off, mostly too high, which passes, but is no better than guessing one value for all (rev-vdW-DF2 was 30% off, mostly too low, and misses). Without Au and Ag r²SCAN+rVV10's error is 32%, which would miss. The 31 on bare oxides and graphite were 18% off, which passes (rev-vdW-DF2 was 29% off, and misses). The 20 prefactors of desorption were 1.5 decades off, mostly too high, which only just passes, but is no better than guessing one value for all. The 16 free-energy barriers to a first reaction on metals were 26% off, mostly too low, which misses (rev-vdW-DF2 was 26% off, mostly too low, and misses). The 14 free-energy barriers to a layer's decomposition on metals were 51% off, mostly too high, which misses, and is no better than guessing one value for all (rev-vdW-DF2 was 50% off, and misses). The worst was four times too high, in a perfect layer that left its fragments no free site, and 3 more layers gave no value. The 10 chances that a precursor reacts at a collision were 4.2 decades off, too high in 8, which misses, and is no better than guessing one value for all (rev-vdW-DF2 was 4.0 decades off, too high in 8, and misses). About half of those references are our estimates from the dose that saturates a face, whereas the calculation is for its best site. The 12 chances that H₂ or CH₄ reacts at a collision with a metal were 1.6 decades off, too high in 12, which passes (rev-vdW-DF2 was 1.0 decades off, too high in 10, and passes). The 43 full layers' densities were 27% off, which misses. On metals the outcome was right for 42 of 43 molecules that react on heating, and 18 of 27 that leave whole, which misses. Another 5 of its slowest cases hadn't ended. No rate was checked for a precursor of Mo, Ru or Hf, on a native oxide, or for any precursor on a layer.", "Of 30 random early layers that were searched again, twice as hard and from another seed, 28 (nine on conductors) were compared in r²SCAN+rVV10, as the other two had since been given another form. The full layer's count changed in 10 (36%), by one molecule in seven and by two in three, so its density is rough. At the same coverage the mean energy of adding moved by 0.05 eV on average (4% of its mean size), either way. The first molecule's moved by over 0.1 eV in five, and by 0.69 eV (32%) at most.", "This is one patch of 1.5 nm² of one glass, whose sites differ from each other and from other patches'. It has strained small rings, and hollows about 5 Å deep.", "Every molecule takes one form, that of the first on the clean face, and counts only if it lies about as close to the face as that. Later reactions, such as further bonds to the face or cross-links, are left out, as are the barriers to adding each molecule. The cell holds a whole number of molecules, so the density comes in steps of 0.69 per nm². A real layer has disorder and gaps that so small a cell can't show.", "Energies are electronic ones, extrapolated to no smearing, with no zero-point, thermal or entropy terms and no spin–orbit coupling. They hold for this slab and coverage, and the slab's size wasn't varied for this case.", "These are calculated steps on ideal slabs, and no forecast of whether or where a film grows, even where the methods agree. A rule that we built on such steps called 22 of 50 published cases of selective deposition rightly (44%), where always saying “no selectivity” gets 25.", "The SiO₂ slab isn't in its lowest form. The values here count from the slab as it was prepared, unless they say otherwise."], "coverages": {"about": "An energy of adding is the equation's, for each molecule that was added since the row before, and is negative where that is favourable. Heights are those of each molecule's top atom above the clean face's four highest heavy atoms. The hidden share and the widest opening (a circle's diameter) are of the molecules' van der Waals spheres, seen from straight above. The spacing is the mean distance to the nearest molecule's foot. Charges are Bader's, for each molecule's largest fragment. All but the energies are r²SCAN+rVV10's.", "in_order": [{"molecules": 0, "per_nm2": 0.0, "protons_on_the_face": {"O–H": 6}, "dipole_e_Å": -0.49, "levels_from_the_vacuum_eV": {"highest_filled": -8.16, "lowest_empty": -1.93}}, {"molecules": 1, "per_nm2": 0.7, "energy_of_adding_eV": {"r²SCAN+rVV10": -0.29, "rev-vdW-DF2": -0.28, "optB88-vdW": -0.41, "HSE06-D3(BJ)": -0.39, "ωB97M-V": -0.36, "r²SCAN+rVV10 in VASP": -0.3}, "bonds_to_the_face": {"O–Si": {"for_each_molecule": 1.0, "mean_Å": 1.62}}, "heights_Å": [3.2], "spacing_Å": 12.0, "hidden_share": 0.19, "widest_opening_Å": 9.8, "charge_e": -0.8, "protons_on_the_face": {"O–H": 5}, "dipole_e_Å": -0.45, "levels_from_the_vacuum_eV": {"highest_filled": -6.71, "lowest_empty": -1.83}}, {"molecules": 2, "per_nm2": 1.4, "bonds_to_the_face": {"O–Si": {"for_each_molecule": 1.0, "mean_Å": 1.63}}, "hydrogen_bonds": {"the face's O–H to its O": {"for_each_molecule": 0.5, "mean_Å": 1.9}}, "heights_Å": [2.0, 3.3], "spacing_Å": 4.5, "hidden_share": 0.38, "widest_opening_Å": 7.6, "charge_e": -0.82, "protons_on_the_face": {"O–H": 4}, "dipole_e_Å": -0.46, "levels_from_the_vacuum_eV": {"highest_filled": -6.16, "lowest_empty": -1.83}}, {"molecules": 3, "per_nm2": 2.1, "bonds_to_the_face": {"O–Si": {"for_each_molecule": 1.0, "mean_Å": 1.63}}, "hydrogen_bonds": {"the face's O–H to its O": {"for_each_molecule": 0.3, "mean_Å": 1.89}}, "heights_Å": [2.2, 3.4, 3.9], "spacing_Å": 4.4, "hidden_share": 0.53, "widest_opening_Å": 5.1, "charge_e": -0.82, "protons_on_the_face": {"O–H": 3}, "dipole_e_Å": -0.28, "levels_from_the_vacuum_eV": {"highest_filled": -5.93, "lowest_empty": -1.59}}, {"molecules": 4, "per_nm2": 2.8, "bonds_to_the_face": {"O–Si": {"for_each_molecule": 1.0, "mean_Å": 1.63}}, "hydrogen_bonds": {"the face's O–H to its O": {"for_each_molecule": 0.5, "mean_Å": 1.91}}, "heights_Å": [1.6, 1.8, 3.6, 5.0], "spacing_Å": 4.3, "hidden_share": 0.75, "widest_opening_Å": 3.2, "charge_e": -0.82, "protons_on_the_face": {"O–H": 2}, "dipole_e_Å": -0.09, "levels_from_the_vacuum_eV": {"highest_filled": -5.86, "lowest_empty": -1.36}}, {"molecules": 5, "per_nm2": 3.4, "bonds_to_the_face": {"O–Si": {"for_each_molecule": 1.0, "mean_Å": 1.62}}, "hydrogen_bonds": {"the face's O–H to its O": {"for_each_molecule": 0.2, "mean_Å": 1.82}}, "heights_Å": [2.2, 2.5, 3.8, 4.6, 5.2], "spacing_Å": 4.0, "hidden_share": 0.84, "widest_opening_Å": 3.3, "charge_e": -0.83, "protons_on_the_face": {"O–H": 1}, "dipole_e_Å": 0.0, "levels_from_the_vacuum_eV": {"highest_filled": -5.66, "lowest_empty": -1.23}}, {"molecules": 6, "per_nm2": 4.1, "is": "the full layer", "bonds_to_the_face": {"O–Si": {"for_each_molecule": 1.0, "mean_Å": 1.62}}, "heights_Å": [1.4, 2.8, 3.9, 4.7, 5.0, 5.0], "spacing_Å": 3.1, "hidden_share": 0.88, "widest_opening_Å": 2.5, "charge_e": -0.83, "dipole_e_Å": -0.05, "levels_from_the_vacuum_eV": {"highest_filled": -5.48, "lowest_empty": -1.27}}]}, "full_layer": {"criterion": "By our own criterion the layer is full once further molecules would each gain over 0.7 eV less than the first, on average. That includes 0.2 eV, as its first molecule lies deeper than in the separate calculation on the clean face. The rest is the least limit that we use.", "molecules": 6, "per_nm2": 4.1, "beyond": "The search saw no open site left of the sort that this form needs.", "count_by_each_method_among_the_listed_coverages": {"r²SCAN+rVV10": 6, "rev-vdW-DF2": 6, "optB88-vdW": 6, "HSE06-D3(BJ)": 6, "ωB97M-V": 6}}, "values": [{"quantity": "the energy of adding the first molecule", "eV": {"r²SCAN+rVV10": -0.29, "rev-vdW-DF2": -0.28, "optB88-vdW": -0.41, "HSE06-D3(BJ)": -0.39, "ωB97M-V": -0.36, "r²SCAN+rVV10 in VASP": -0.3}, "agreement": "The slab's 5 methods with dispersion agree on the sign, and span 0.13 eV, or 45% of r²SCAN+rVV10's value."}, {"quantity": "the mean energy of adding a molecule, up to the full layer", "eV": {"r²SCAN+rVV10": -0.08, "rev-vdW-DF2": -0.07, "optB88-vdW": -0.25, "HSE06-D3(BJ)": -0.17, "ωB97M-V": -0.21, "r²SCAN+rVV10 in VASP": -0.09}, "agreement": "The slab's 5 methods with dispersion agree on the sign, and span 0.18 eV, or 225% of r²SCAN+rVV10's value."}], "structure": {"about": "The full layer as r²SCAN+rVV10 relaxed it, in Å, without the hydrogens on carbon. The vacuum lies along +z.", "cell_in_the_plane": [[12.05, 0.0], [-0.18, 12.04]], "molecules": ["O 10.97 0.87 15.90; C 12.30 0.75 16.22; C 12.63 0.04 17.36; C 13.96 -0.03 17.76; C 14.95 0.61 17.02; C 14.61 1.31 15.87; C 13.28 1.38 15.46", "O 11.61 5.35 15.86; C 12.01 5.32 17.17; C 11.67 6.31 18.08; C 12.11 6.22 19.39; C 12.87 5.13 19.81; C 13.19 4.13 18.90; C 12.76 4.22 17.58", "O 7.22 10.45 14.89; C 7.61 10.14 16.17; C 6.71 10.13 17.24; C 7.17 9.77 18.50; C 8.51 9.45 18.71; C 9.39 9.48 17.64; C 8.94 9.82 16.37", "O 8.57 4.79 15.42; C 8.76 4.65 16.79; C 8.22 5.54 17.72; C 8.40 5.28 19.07; C 9.10 4.17 19.51; C 9.65 3.31 18.57; C 9.49 3.55 17.21", "O 6.85 2.87 16.07; C 6.35 2.54 17.30; C 5.41 3.40 17.86; C 4.91 3.13 19.13; C 5.34 2.00 19.83; C 6.28 1.16 19.26; C 6.80 1.42 18.00", "O 7.09 7.06 15.29; C 5.82 6.54 15.39; C 5.41 5.46 14.60; C 4.13 4.94 14.77; C 3.26 5.49 15.70; C 3.68 6.57 16.47; C 4.95 7.10 16.32"], "atoms_of_the_face_that_they_are_bonded_to": "Si 5.93 11.28 14.36; Si 10.18 0.76 14.49; Si 8.35 6.22 14.68; Si 7.23 1.93 14.82; Si 11.26 6.62 14.91"}, "notes_on_the_results": {"doubts": ["By r²SCAN+rVV10 this form wouldn't be taken up in 100 s at 100 Pa and then stay for a second, between 100 and 300 °C, so the layer may not form."]}, "run_times": ["search for a layer's packing with the learned potential PET-MAD and D3(BJ), 7 runs (113 to 185 atoms): 3 to 582 s each on 32 vCPUs (AMD EPYC, Intel Xeon).", "r²SCAN+rVV10 relaxation in our DFT code, with the learned potential PET-MAD choosing the steps, 3 runs (101 to 151 atoms): 21 to 200 s each on 16 vCPUs (AMD EPYC, Intel Xeon).", "r²SCAN+rVV10 single point in our DFT code, with a search for lower electronic states, 9 runs (101 to 161 atoms): 80 to 348 s each on 16 vCPUs (AMD EPYC, Intel Xeon).", "anneals by molecular dynamics, and relaxations with a learned potential, and not DFT, 6 runs (111 to 161 atoms): 111 to 163 s each on one shared H100.", "r²SCAN+rVV10 start of a relaxation in our DFT code, with the learned potential PET-MAD choosing the steps, 30 runs (111 to 161 atoms): 29 to 294 s each on 16 vCPUs (AMD EPYC, Intel Xeon).", "r²SCAN+rVV10 relaxation of a molecule in our DFT code, with the learned potential PET-MAD choosing the steps, 2 runs (3 to 13 atoms): 28 to 48 s each on 8 vCPUs (AMD EPYC, Intel Xeon).", "r²SCAN+rVV10 single point of a molecule in our DFT code, with a search for lower electronic states, 2 runs (3 to 13 atoms): 28 to 70 s each on 8 vCPUs (AMD EPYC, Intel Xeon).", "search for a layer's weakest molecule with the learned potential PET-MAD and D3(BJ) (173 atoms): 104 s on 16 vCPUs (Intel Xeon).", "rev-vdW-DF2 single point in our DFT code, with a search for lower electronic states, 8 runs (101 to 161 atoms): 34 to 134 s each on 16 vCPUs (AMD EPYC, Intel Xeon).", "optB88-vdW single point in our DFT code, with a search for lower electronic states, 8 runs (101 to 161 atoms): 51 to 220 s each on 16 vCPUs (AMD EPYC, Intel Xeon).", "HSE06-D3(BJ) single point in our DFT code, with a search for lower electronic states (101 atoms): 19 s on one H200.", "ωB97M-V single point in our DFT code, with a search for lower electronic states (101 atoms): 29 s on one H200.", "HSE06-D3(BJ) single point in our DFT code, with a search for lower electronic states, 7 runs (111 to 161 atoms): 237 to 746 s each on 16 vCPUs (AMD EPYC, Intel Xeon).", "ωB97M-V single point in our DFT code, with a search for lower electronic states, 7 runs (111 to 161 atoms): 589 to 1,863 s each on 16 vCPUs (AMD EPYC, Intel Xeon).", "rev-vdW-DF2 single point of a molecule in our DFT code, with a search for lower electronic states, 2 runs (3 to 13 atoms): 20 to 44 s each on 8 vCPUs (AMD EPYC, Intel Xeon).", "optB88-vdW single point of a molecule in our DFT code, with a search for lower electronic states, 2 runs (3 to 13 atoms): 20 to 43 s each on 8 vCPUs (AMD EPYC, Intel Xeon).", "HSE06-D3(BJ) single point of a molecule in our DFT code, with a search for lower electronic states, 2 runs (3 to 13 atoms): 37 to 59 s each on 8 vCPUs (Intel Xeon).", "ωB97M-V single point of a molecule in our DFT code, with a search for lower electronic states, 2 runs (3 to 13 atoms): 103 to 156 s each on 8 vCPUs (Intel Xeon)."]}